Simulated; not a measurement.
{"formula": "Mg8Ni", "space_group": "I4/mmm", "property": "electric field gradients and quadrupole couplings", "method": {"name": "r²SCAN", "program": "our DFT code", "known_error": "In our tests on 74 crystals, 83 quadrupole couplings of various elements lay typically 10% from the measured ones, and within 25% four times in five, though small ones can be far off."}, "notes": ["The gradients are for atoms at rest. Vzz is the tensor's principal value of largest size. A coupling is the size of eQVzz/h, for the isotope's tabulated quadrupole moment Q (Stone, IAEA, INDC(NDS)-0833, 2021). A site's number counts its element's sites in the structure's order.", "The gradient at Ni is less sure than the known error says. In our repeats of gradients over 0.3 × 10²¹ V/m² that passed our other checks, our DFT code's and VASP's sizes differed by over a quarter at 17 of 48 sites of Ni and 12 of 44 of Ir, against 4% of all others."], "caution": "Some of these results are doubtful; see the notes after them.", "structure": {"cell": {"a": 10.29, "c": 3.435}, "sites": [["Mg", "8h", 0.3521, 0.3521, 0], ["Mg", "8i", 0.3321, 0, 0], ["Ni", "2a", 0, 0, 0]], "relaxed_in": "r²SCAN", "starting_structure": "a calculated one from the Alexandria database"}, "values": {"sites": {"Mg1": {"Vzz_1e21_V_per_m2": 0.32, "asymmetry": 0.1, "Vzz_axis": "at right angles to c", "isotope": "25Mg", "quadrupole_coupling_size_MHz": 1.56, "highest_NQR_line_MHz": 0.468}, "Mg2": {"Vzz_1e21_V_per_m2": 0.26, "asymmetry": 0.4, "Vzz_axis": "at right angles to c", "isotope": "25Mg", "quadrupole_coupling_size_MHz": 1.24, "highest_NQR_line_MHz": 0.362}, "Ni": {"Vzz_1e21_V_per_m2": -0.82, "asymmetry": 0.0, "isotope": "61Ni", "quadrupole_coupling_size_MHz": 3.22, "highest_NQR_line_MHz": 1.61}}}, "ground_state": {"method": "r²SCAN", "program": "our DFT code", "energy_above_hull_meV_per_atom": 65, "magnetic_order": "none"}, "notes_on_the_results": {"notes": ["At Ni, a coarser mesh of k-points may change the gradient by up to a quarter, or by 0.04 × 10²¹ V/m² where it is small."]}, "run_times": {"this_property": ["Our DFT code, r²SCAN single point with electric field gradients (9 atoms, 2,187 k-points): 12 s on 16 vCPUs (AMD EPYC).", "Our DFT code, r²SCAN single point with electric field gradients (9 atoms, 1,029 k-points): 24 s on 4 vCPUs (AMD EPYC).", "Together these used 4.8 vCPU-minutes."]}}